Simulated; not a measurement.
{"formula": "HoAu3Al7", "space_group": "R-3c", "property": "surface energy and work function", "of": {"face": "(0 1 -1 2)", "terminations": ["Au, with Al at 0.55 Å and Ho at 1.01 Å beneath it as cut", "Al, with Al at 1.25 Å and AuAl at 1.37 Å beneath it as cut"]}, "method": {"name": "r²SCAN on a slab", "program": "our DFT code", "known_error": "In our r²SCAN tests, work functions were 0.2 eV too low on average and up to 0.7 (37 faces of 16 crystals), and five elements' mean surface energies within 21% of measurement; compounds' are untested."}, "notes": ["The surface stress is rough: in our test on one face of a metal, it went from 0.8 to 1.9 N/m with the mesh and the thickness.", "The cut breaks 11.9 Al–Al (2.79 to 2.87 Å), 11.9 Au–Al (2.57 to 2.65 Å), 11.9 Ho–Al (3.29 to 3.36 Å) and 3.0 Ho–Au (3.22 Å) bonds per nm², for the two new faces together.", "The slab's two sides differ, so its energy and stress are their means, and any pair of numbers is in the order of the terminations.", "The slab is bare and stoichiometric. A learned potential (PET-OMat) chose its cut and starting positions, from which r²SCAN relaxed it, with its middle held. A reconstruction may have been missed, and no other thickness was tried.", "The values leave out spin–orbit coupling.", "The remaining notes are on the crystal's structure and ground state.", "Ho is calculated as trivalent, with its 4f electrons held in the core, so their moment and levels are left out. Its PAW file is pslibrary's, regenerated with an added f projector that was set by agreement with VASP.", "The ground state's values with spin–orbit coupling are our DFT code's without it, plus the changes that VASP finds in r²SCAN, since our DFT code can't add it with our PAW files that hold 4f electrons in the core."], "values": {"mean_surface_energy_J_per_m2": 1.39, "work_function_eV": [4.16, 4.0], "mean_tensile_surface_stress_averaged_over_directions_N_per_m": 1.2, "outer_atoms_move_out_from_slab_middle_A": [{"Au": -0.22}, {"Al": -0.19}]}, "structure": {"cell": {"a": 8.04, "c": 20.932}, "sites": [["Ho", "6b", 0, 0, 0], ["Au", "18e", 0.3255, 0, 0.25], ["Al", "6a", 0, 0, 0.25], ["Al", "36f", 0.01, 0.2052, 0.1371]], "relaxed_in": "r²SCAN", "starting_structure": "a measured one from the Crystallography Open Database", "slab": {"atoms": 44, "thickness_A": 11.6, "surface_cell": {"a": 8.04, "b": 8.38, "gamma": 90.0}}}, "ground_state": {"method": "r²SCAN", "program": "our DFT code", "energy_above_hull_meV_per_atom": 0, "magnetic_order_without_4f_moments": "none"}, "notes_on_the_results": {"notes": ["Another cut of this face gives 1.46 J/m², as the mean of its two sides."]}, "run_times": {"this_property": ["The learned potential PET-OMat, first guess at the structure, which DFT may not use (22 atoms): 7 s on 4 vCPUs (Intel Xeon).", "The learned potential PET-OMat, screening and relaxations of candidate slabs, 4 runs (at most 112 atoms): from 1.7 min (1 face) to 4.5 min (14 faces) on 16 vCPUs, summing to 11 min.", "Our DFT code, r²SCAN relaxation in a fixed cell, 6 runs (cell with vacuum): from 98 s (44 atoms, 25 k-points, 5 steps) to 8.5 min (88 atoms, 15 k-points, 8 steps) on 16 vCPUs (Intel Xeon), summing to 20 min.", "Our DFT code, r²SCAN single point, 11 runs: from 51 s (22 atoms, 490 k-points) to 6.1 min (88 atoms, 28 k-points, cell with vacuum) on 16 vCPUs (Intel Xeon), summing to 30 min.", "Together these used 16 vCPU-hours.", "These runs were for 6 cuts of its faces together."]}}